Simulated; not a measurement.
{"formula": "In5GaS6", "space_group": "P2_1/m", "property": "relaxed structure and formation energy", "method": {"name": "r²SCAN", "program": "dft", "known_error": "On compounds other than oxides and halides in our tests, it missed measured formation enthalpies by 0.06 eV per atom and volumes by 1.6% on average. Its competing phases and elements may have used any of our builds. Put on one zero, their energies agreed within 0.13 meV per atom in nine of ten, but about one magnetic run in fifty ended in another state."}, "notes": ["A learned potential took the relaxation's first steps, and DFT finished it. No distortion of lower symmetry was looked for, except any that an order of spins or orbitals brings, so the crystal may be unstable against one.", "The hull is built from a list of measured and predicted phases of these elements, in the same method. Most of those were relaxed by a learned potential and then loosely by DFT, which in a few left the potential's cell as it was.", "A label such as In1 counts that element's sites, in the structure's order.", "Our list of phases has no other structure of this formula, so none was compared.", "The gap in r²SCAN is typically 20 to 30% too narrow, by our tests."], "structure": {"cell": {"a": 8.831, "b": 3.923, "c": 17.421, "beta": 93.78}, "sites": [["In", "2e", 0.0364, 0.25, 0.1251], ["In", "2e", 0.1116, 0.25, 0.6182], ["In", "2e", 0.3124, 0.25, 0.5005], ["In", "2e", 0.657, 0.25, 0.9514], ["In", "2e", 0.7582, 0.25, 0.1863], ["Ga", "2e", 0.3311, 0.25, 0.2907], ["S", "2e", 0.0588, 0.25, 0.3646], ["S", "2e", 0.1649, 0.25, 1.0007], ["S", "2e", 0.3124, 0.25, 0.7326], ["S", "2e", 0.5342, 0.25, 0.087], ["S", "2e", 0.5965, 0.25, 0.5762], ["S", "2e", 0.7945, 0.25, 0.8212]], "relaxed_in": "r²SCAN", "before_relaxation": {"source": "a guess, made by putting other elements into another crystal's structure, and relaxing or resizing it with learned potentials", "space_group": "P2_1/m", "cell": {"a": 8.774, "b": 3.912, "c": 17.505, "beta": 94.69}, "sites": [["In", "2e", 0.0406, 0.25, 0.1251], ["In", "2e", 0.1119, 0.25, 0.6161], ["In", "2e", 0.3084, 0.25, 0.4981], ["In", "2e", 0.6569, 0.25, 0.9526], ["In", "2e", 0.7636, 0.25, 0.1881], ["Ga", "2e", 0.3413, 0.25, 0.292], ["S", "2e", 0.0578, 0.25, 0.3639], ["S", "2e", 0.1621, 0.25, 0.9996], ["S", "2e", 0.3138, 0.25, 0.7321], ["S", "2e", 0.536, 0.25, 0.0873], ["S", "2e", 0.5966, 0.25, 0.5765], ["S", "2e", 0.7893, 0.25, 0.8225]]}}, "values": {"formation_energy_eV_per_atom": -0.64, "energy_above_hull_meV_per_atom": 79, "cohesive_energy_eV_per_atom": 3.35, "band_gap_eV": 1.25, "gap_is_direct": false, "least_direct_gap_eV": 1.29, "density_g_per_cm3": 4.61, "volume_Å3_per_atom": 25.09, "magnetic_order": "none", "dimensions_of_bonding": 3, "is_polar": false, "nearest_neighbours_Å": {"In–S": 2.5, "Ga–S": 2.8}, "neighbours": {"In1": "5 S (1 at 2.51, 2 at 2.60 and 2 at 3.36 Å) and 1 In at 2.74 Å", "In2 and In5": "3 S at 2.50 to 2.58 Å and 1 In at 2.74 to 2.80 Å [InS₃, with angles of 100, 102, 103 and 107°]", "In3": "4 S (2 at 2.53, 1 at 2.76 and 1 at 3.15 Å) and 1 In at 2.80 Å [InS₄, all to one side, with angles of 81, 87, 101 and 160°]", "In4": "6 S (2 at 2.62, 3 at 2.64 and 1 at 2.66 Å) [InS₆ octahedron, angles 83 to 97°]", "Ga": "5 S (1 at 2.80, 2 at 2.93 and 2 at 3.07 Å)", "S1": "3 In (2 at 2.50 and 1 at 3.15 Å, the nearest two 103° apart) and 1 Ga at 2.80 Å", "S2": "5 In (1 at 2.51, 2 at 2.62 and 2 at 3.36 Å)", "S3": "3 In (2 at 2.52 and 1 at 2.58 Å)", "S4": "4 In (1 at 2.54, 2 at 2.64 and 1 at 2.66 Å)", "S5 and S6": "3 In at 2.53 to 2.76 Å and 2 Ga at 2.93 to 3.07 Å"}, "shortest_distances_of_other_pairs_Å": {"In–Ga": 3.67, "Ga–Ga": 3.92}, "lowest_mixture_of_other_formulas": [{"formula": "InS", "space_group": "P6_3/mmc", "share_of_atoms": 0.833, "formation_energy_eV_per_atom": -0.707, "structure_is_by_analogy": true}, {"formula": "GaS", "space_group": "P6_3/mmc", "share_of_atoms": 0.167, "formation_energy_eV_per_atom": -0.777, "structure_is_from": "the Materials Project"}], "energy_above_that_mixture_meV_per_atom": 79}, "notes_on_the_results": {"notes": ["Through its 3 to 6 S, each In shares a face with 0 to 1 Ga, edges with 0 to 7 In and 0 to 1 Ga, and corners with 2 to 7 In (In–S–In 101 to 158°) and 0 to 4 Ga. Through its 5 S, Ga shares a face with 1 In, edges with 1 In and 2 Ga, and corners with 10 In.", "The formation energy is relative to tetragonal In, α-Ga and orthorhombic S₈.", "The InS in the mixture lies 5 meV per atom below a measured form, which is in space group Pnnm (COD 1540925).", "The relaxed crystal is itself among the listed phases, one built by analogy with a form of TlIn₅S₆.", "No moments survive from a start with parallel spins.", "The band gap is indirect, from the zone-boundary point k = (0, 0, 0.5) to a point near k = (0.33, 0, 0.16). At their nearest, the two edges' k-points lie 0.26 Å⁻¹ apart. The least direct gap lies at a point near k = (0.31, 0, 0.17). Here k is in the reciprocal axes of the conventional cell."]}, "run_times": {"relaxation_and_ground_state": ["The learned potential PET-MAD, first guess at the structure, which DFT may not use (24 atoms): 13 s on 4 vCPUs (Intel Xeon).", "r²SCAN single point (24 atoms, 16 k-points, spin-polarised): 33 s on 4 vCPUs (AMD EPYC).", "r²SCAN relaxation, 2 runs (24 atoms): 18 s (80 k-points, 2 steps) and 24 s (16 k-points, 11 steps) on 16 vCPUs (AMD EPYC).", "r²SCAN single point with band energies, 4 runs (24 atoms, 16 k-points): from 9 s (bands at 10 k-points) to 21 s (bands at 67 k-points) on 16 vCPUs (AMD EPYC), summing to 60 s.", "Together these used 30 vCPU-minutes."]}}